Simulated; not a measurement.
{"material": "amorphous W₆₅Al₁₉Ni₁₆", "nominal_atomic_percent": {"Al": 19.0, "Ni": 16.0, "W": 65.0}, "how_its_cells_were_made": "The learned potential PET-MAD-S 1.6 cooled 6 melts of about 100 atoms (starting temperature 3000 to 3300 K) at 33 to 100 K/ps, with its pressure corrected to DFT's, to 45% of their starting temperature, and then to 300 K in a few ps. VASP, in r²SCAN at one k-point, without spin, then relaxed each glass's atoms and volume at 0 K. So fast a quench leaves more disorder than a real glass has, and the composition may really crystallise or unmix.", "cell": "Number 4 of 6. One cell's values scatter about the glass's.", "atoms_in_the_cell": {"Al": 20, "Ni": 16, "W": 67}, "structure": {"method": "A learned potential's quench, relaxed in r²SCAN by VASP.", "cubic_cell_side_angstrom": 11.57, "positions_angstrom": {"Al": [[5.81, 0.03, 9.09], [10.49, 11.07, 9.27], [8.95, 5.36, 5.36], [10.35, 11.2, 0.28], [2.08, 2.29, 9.8], [3.83, 10.51, 2.05], [1.15, 0.47, 8.1], [5.08, 9.93, 11.04], [8.96, 3.12, 3.72], [10.58, 4.92, 3.15], [3.7, 2.61, 5.0], [10.34, 0.87, 2.5], [9.87, 4.63, 10.27], [2.8, 5.84, 0.78], [1.82, 8.28, 1.34], [8.52, 3.29, 8.32], [0.27, 7.8, 7.04], [2.57, 7.35, 8.28], [9.96, 3.4, 1.05], [0.03, 8.83, 4.66]], "Ni": [[8.11, 2.55, 5.83], [3.13, 6.6, 3.09], [11.42, 2.72, 3.4], [2.81, 9.74, 11.38], [6.03, 9.19, 9.01], [7.94, 5.3, 3.29], [7.47, 4.97, 7.06], [1.25, 4.3, 2.03], [2.15, 9.18, 3.56], [2.14, 7.48, 10.72], [3.69, 0.52, 10.04], [11.17, 6.23, 5.32], [7.02, 1.23, 7.54], [3.12, 0.72, 0.72], [11.33, 8.95, 2.3], [10.11, 1.12, 4.85]], "W": [[5.86, 1.16, 5.32], [0.72, 1.93, 0.84], [9.12, 8.64, 1.19], [5.55, 5.94, 2.65], [9.11, 10.11, 3.48], [10.78, 3.51, 5.94], [3.57, 3.15, 0.3], [2.23, 9.88, 6.38], [4.07, 5.31, 5.3], [2.32, 7.25, 5.48], [7.3, 5.41, 9.56], [1.12, 10.98, 1.67], [11.05, 6.47, 0.83], [2.2, 1.84, 2.99], [8.19, 9.86, 10.53], [9.46, 8.15, 6.08], [4.59, 8.06, 1.45], [1.21, 1.75, 5.8], [7.15, 8.84, 5.41], [1.59, 4.35, 4.63], [3.8, 4.05, 2.73], [5.36, 5.11, 0.01], [10.75, 1.98, 10.25], [8.12, 10.38, 7.91], [5.72, 0.98, 0.1], [4.74, 7.93, 6.96], [5.02, 5.51, 8.14], [5.39, 10.42, 6.57], [4.43, 8.43, 4.35], [7.68, 3.22, 10.96], [5.26, 2.87, 9.59], [1.19, 11.45, 10.66], [5.65, 3.32, 6.86], [6.0, 10.53, 3.71], [6.45, 6.37, 5.32], [8.28, 1.03, 0.78], [7.08, 7.99, 2.83], [8.25, 0.95, 9.69], [6.15, 3.64, 4.23], [6.72, 7.66, 11.53], [2.93, 3.43, 7.4], [3.54, 9.98, 8.73], [7.62, 1.0, 3.25], [1.01, 9.43, 8.94], [0.24, 6.48, 9.51], [8.27, 5.67, 0.92], [10.94, 10.49, 6.62], [8.18, 11.36, 5.63], [6.88, 10.37, 1.3], [0.62, 11.38, 4.2], [0.77, 6.73, 3.21], [9.99, 8.61, 8.61], [4.84, 1.46, 2.7], [9.55, 7.37, 3.48], [9.15, 7.13, 10.47], [6.64, 3.34, 1.73], [7.42, 7.53, 8.06], [2.83, 4.89, 9.69], [3.86, 0.95, 7.26], [11.26, 8.91, 11.12], [1.29, 5.39, 7.06], [0.08, 3.61, 8.41], [0.78, 4.32, 11.13], [9.89, 1.28, 7.4], [4.54, 7.3, 10.05], [3.41, 11.44, 4.63], [9.89, 5.84, 7.82]]}}, "density": {"method": "The volume that VASP's r²SCAN gave after the learned potential's quench.", "known_error": "Against 31 measured amorphous metals it was 3% high on average, and its root-mean-square error in a change was 9%.", "g_per_cm3": 14.8}, "resistivity": {"method": "Calculated by the Kubo–Greenwood formula, in r²SCAN without spin, by our plane-wave PAW DFT code, at 500 eV on a shifted 3×3×3 mesh. The formula's delta function is broadened to a half-width of 0.1 eV at 1/e of its height. The conductivity is averaged over the axes. The structure is VASP's relaxed one, with no thermal motion, so the temperature enters only by the Fermi function. Spin–orbit coupling, localisation beyond the cell, and a real sample's impurities, voids and surfaces are left out.", "known_error": "It narrowly missed our bar on 93 measured amorphous metals with under 40% of Mn, Fe and Co. It was about 10% low on average, and the root-mean-square error of the logarithm was 26% (32% among films), against 53% for one constant. By a split made afterwards, the 71 that are based on transition metals give 21% against 28%, with 83% of clearly different pairs in the right order, where our bar is 85%. All ten that measure over 300 µΩ cm came out at 0.4 to 0.7 of that. Only one of the 93 held nitrogen, and none was a boride or phosphide of an early transition metal.", "at_300_k_microohm_cm": 161.0, "at_other_broadenings_microohm_cm": {"0.05 eV": 182.0, "0.2 eV": 157.0, "0.4 eV": 157.0}, "notes_on_the_results": {"cautions": ["Among the checked alloys that were calculated at 100 to 200 µΩ cm, one constant did as well as this method (22%), so a small difference from another such alloy may not be real."]}}, "density_of_states": {"method": "Our sums over the same levels, in r²SCAN without spin, by our plane-wave PAW DFT code, each broadened by exp(−x²/s²) with s = 0.15 eV, and counting both spins.", "known_error": "It wasn't checked against measurements. A measured Sommerfeld coefficient is larger than the bare one, by the electrons' coupling to vibrations and spins.", "at_the_fermi_level_per_ev_and_atom": 0.61}, "run_times": ["r²SCAN ground state and Kubo–Greenwood sums in our DFT code (103 atoms): 288 s on 16 vCPUs (AMD EPYC)."]}